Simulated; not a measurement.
{"formula": "Be2SeS", "space_group": "I-42d", "property": "Seebeck coefficient against doping and temperature", "of": {"carriers": "holes"}, "method": {"name": "Boltzmann equation at a constant relaxation time, on HSE06's bands with spin–orbit coupling, as our own script fitted them to its levels and r²SCAN's", "program": "The DFT code and BoltzTraP2 26.3.1"}, "notes": ["BoltzTraP2 interpolated the bands from 253 k-points that symmetry leaves distinct, and misses further points near the edges by about 1 meV.", "Each mass is that of one parabolic band with as many holes and the same conductivity or Seebeck coefficient.", "The values without an axis are for grains of all orientations side by side.", "While one sign of carrier conducts, the coefficient depends on how the relaxation time changes with energy, and not on its length. The second set of values has scattering in proportion to the density of states, which in doped crystals missed measurements by more, nearly always falling short, and sometimes had the wrong sign.", "Doping only moves the Fermi level in the static crystal's bands, which is crude at 10²¹ per cm³. Phonon drag and polarons are left out, and whether the crystal can be so doped or so heated isn't calculated.", "The remaining notes are on the crystal's structure and ground state.", "The gap in r²SCAN is typically 20 to 30% too narrow, by our tests."], "caution": "Some of these results are doubtful; see the notes after them.", "structure": {"cell": {"a": 5.015, "c": 10.022}, "sites": [["Be", "8d", 0.268, 0.25, 0.125], ["Se", "4a", 0, 0, 0], ["S", "4b", 0, 0, 0.5]], "relaxed_in": "r²SCAN", "starting_structure": "a calculated one from the Alexandria database"}, "values": {"net_doping_per_cm3": [1e+18, 1e+19, 1e+20, 1e+21], "seebeck_coefficient_microvolt_per_K": {"300 K": [502, 310, 148, 53], "600 K": [625, 428, 241, 102], "900 K": [695, 498, 305, 143]}, "seebeck_coefficient_with_scattering_by_density_of_states_microvolt_per_K": {"300 K": [394, 210, 84, 25], "600 K": [528, 333, 160, 54], "900 K": [603, 406, 219, 83]}, "seebeck_coefficient_by_axis_microvolt_per_K": {"a": {"300 K": [505, 313, 148, 53], "600 K": [625, 428, 241, 102], "900 K": [695, 497, 305, 142]}, "c": {"300 K": [495, 306, 150, 53], "600 K": [625, 428, 242, 101], "900 K": [696, 498, 306, 143]}}, "conductivity_over_relaxation_time_1e18_per_ohm_m_s": {"300 K": [0.04, 0.4, 3.8, 34], "600 K": [0.037, 0.37, 3.7, 34], "900 K": [0.036, 0.36, 3.5, 34]}, "conductivity_over_relaxation_time_by_axis_1e18_per_ohm_m_s": {"a": {"300 K": [0.039, 0.39, 3.8, 33], "600 K": [0.037, 0.37, 3.6, 33], "900 K": [0.035, 0.35, 3.5, 33]}, "c": {"300 K": [0.042, 0.41, 3.9, 35], "600 K": [0.038, 0.38, 3.8, 35], "900 K": [0.037, 0.37, 3.6, 35]}}, "fermi_level_below_the_valence_band_top_eV": {"300 K": [-0.07, -0.01, 0.07, 0.26], "600 K": [-0.22, -0.1, 0.03, 0.25], "900 K": [-0.4, -0.22, -0.03, 0.22]}, "conductivity_mass_in_electron_masses": {"300 K": [0.7, 0.71, 0.74, 0.83], "600 K": [0.75, 0.76, 0.77, 0.83], "900 K": [0.79, 0.79, 0.8, 0.84]}, "seebeck_mass_in_electron_masses": {"300 K": [1.1, 1.1, 1.3, 1.8], "600 K": [1.4, 1.4, 1.5, 1.8], "900 K": [1.6, 1.6, 1.6, 1.9]}, "highest_power_factor_over_relaxation_time_1e10_W_per_m_K2_s": {"300 K": 9.5, "600 K": 35, "900 K": 68}, "doping_at_that_power_factor_per_cm3": {"300 K": 1e+21, "600 K": 1e+21, "900 K": 1e+21}, "seebeck_coefficient_at_that_power_factor_microvolt_per_K": {"300 K": 53, "600 K": 102, "900 K": 143}, "with_a_coefficient_of_at_least_100_microvolt_per_K": {"highest_power_factor_over_relaxation_time_1e10_W_per_m_K2_s": {"300 K": 9.3}, "doping_at_that_power_factor_per_cm3": {"300 K": 2e+20}, "seebeck_coefficient_at_that_power_factor_microvolt_per_K": {"300 K": 102}}, "gap_of_these_bands_eV": 3.61}, "ground_state": {"method": "r²SCAN", "program": "dft", "energy_above_hull_meV_per_atom": 10, "magnetic_order": "none"}, "notes_on_the_results": {"notes": ["The bands are r²SCAN's, corrected by a fit to HSE06's own levels at 50 k-points. Near the edges the fit misses a point that is left out of it by about 1 meV, on average.", "The bands have a gap of 3.61 eV, against a gap of 3.19 eV in r²SCAN with spin–orbit coupling.", "Within 0.3 eV of their top, the valence bands have maxima at Γ (one valley) and at Γ (one valley, 0.04 eV lower).", "The highest power factor is sought among the dopings of 10¹⁷ to 10²¹ per cm³ that give the coefficient the carriers' own sign, and leave the Fermi level within 0.5 eV of the gap. At 300, 600 and 900 K it is still rising at one of those limits. At 300 K its coefficient is under 100 μV/K in size, so the carriers' own conduction of heat would leave a poor thermoelectric."], "on_the_method": {"known_error": "In our only tests with gaps over 1 eV in r²SCAN, on three oxides and TiCoSb, whose gaps reach 2.2 eV, it fell short of all 14 measured coefficients, typically by a third."}}, "run_times": {"this_property": ["r²SCAN+SOC single point with band energies, 3 runs (8 atoms, 75 k-points): from 10 s (bands at 38 k-points) to 37 s (bands at 128 k-points) on 16 vCPUs, summing to 64 s.", "r²SCAN+SOC single point with band energies, 2 runs (8 atoms, 75 k-points): 9 s (bands at 6 k-points) and 13 s (bands at 12 k-points) on 4 vCPUs (AMD EPYC).", "Gaussian-process model of a hybrid's correction to the bands, 3 runs: 1 to 2 s each on 4 vCPUs (AMD EPYC), summing to 5 s.", "HSE06+SOC single point with band energies, 2 runs (8 atoms, 75 k-points, light settings): 87 s (bands at 17 k-points) and 3.9 min (bands at 21 k-points) on 16 vCPUs.", "BoltzTraP2, band interpolation and Boltzmann transport (8 atoms, 12 bands, 253 irreducible k-points): 9 s on 4 vCPUs (AMD EPYC).", "BoltzTraP2, band interpolation and search for valleys (8 atoms, 12 bands, 253 irreducible k-points): 5 s on 4 vCPUs (AMD EPYC).", "Together these used 1.8 vCPU-hours."]}}